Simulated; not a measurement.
{"formula": "C30H46", "space_group": "P-1", "property": "effective masses", "method": {"name": "r²SCAN+rVV10 without spin–orbit coupling or phonons, as the bare bands' conductivity masses, averaged over each edge's carriers at 300 K", "program": "The DFT code and BoltzTraP2 26.3.1"}, "notes": ["A carrier's mass is the harmonic mean over directions.", "The distance to the next band is the least at one k-point, among the states within 0.1 eV of the edge.", "A density-of-states mass gives the effective density of states at 300 K, and can lie under the conductivity mass where a band isn't parabolic.", "Values are capped at 50 mₑ. A heavier mass is only rough, and the interpolation's noise can make it far too light.", "Coordinates of k are in the reciprocal axes of the conventional cell.", "The remaining notes are on the crystal's structure and ground state.", "In a crystal of molecules, the gap in r²SCAN+rVV10 was typically 35 to 45% narrower than by G₀W₀ in our tests."], "values": {"electron_mass_mₑ": 14, "electron_masses_by_direction_mₑ": {"along a": 5.5, "at 15° from [111]": "over 50", "at 19° from [01−1]": "over 50"}, "electron_density_of_states_mass_mₑ": 9.7, "effective_density_of_conduction_states_at_300_K_per_cm3": 7.5e+20, "conduction_bottom_at": "zone-boundary point k = (0, 0.5, −0.5)", "distance_to_the_next_conduction_band_eV": 0.16, "hole_mass_mₑ": 7.0, "hole_masses_by_direction_mₑ": {"at 9° from the normal to the ab plane": 3.7, "at 9° from a": 6.5, "normal to the ac plane": "over 50"}, "hole_density_of_states_mass_mₑ": 6.6, "effective_density_of_valence_states_at_300_K_per_cm3": 4.3e+20, "valence_top_at": "zone-boundary point k = (0.5, 0, −0.5)", "distance_to_the_next_valence_band_eV": 0.38}, "structure": {"cell": {"a": 5.928, "b": 9.823, "c": 10.393, "alpha": 90.46, "beta": 95.21, "gamma": 105.98}, "sites": [["C", "2i", 0.0335, 0.4539, 0.3758], ["C", "2i", 0.0568, 0.3953, 0.2441], ["C", "2i", 0.0543, 0.8297, 0.9633], ["C", "2i", 0.1269, 0.6306, 0.5473], ["C", "2i", 0.1572, 0.2667, 0.2542], ["C", "2i", 0.1546, 0.7025, 0.9741], ["C", "2i", 0.1652, 0.5891, 0.4245], ["C", "2i", 0.1806, 0.2085, 0.1209], ["C", "2i", 0.1789, 0.644, 0.8413], ["C", "2i", 0.2, 0.114, 0.7], ["C", "2i", 0.2593, 0.2703, 0.7408], ["C", "2i", 0.3444, 0.6865, 0.3475], ["C", "2i", 0.4107, 0.8432, 0.3905], ["C", "2i", 0.4236, 0.0661, 0.6993], ["C", "2i", 0.4302, 0.3619, 0.6541], ["H", "2i", 0.0322, 0.8675, 0.0593], ["H", "2i", 0.0402, 0.184, 0.3067], ["H", "2i", 0.037, 0.6196, 0.0262], ["H", "2i", 0.0779, 0.0491, 0.7629], ["H", "2i", 0.0993, 0.305, 0.7388], ["H", "2i", 0.1091, 0.0986, 0.6018], ["H", "2i", 0.1804, 0.4765, 0.1938], ["H", "2i", 0.1806, 0.917, 0.9207], ["H", "2i", 0.2266, 0.7349, 0.5856], ["H", "2i", 0.2511, 0.1166, 0.1303], ["H", "2i", 0.2469, 0.5511, 0.8505], ["H", "2i", 0.2523, 0.879, 0.3946], ["H", "2i", 0.2662, 0.6807, 0.2469], ["H", "2i", 0.3097, 0.2894, 0.073], ["H", "2i", 0.3094, 0.7241, 0.7937], ["H", "2i", 0.3283, 0.2965, 0.3122], ["H", "2i", 0.3261, 0.7315, 0.0315], ["H", "2i", 0.3393, 0.2845, 0.8414], ["H", "2i", 0.3453, 0.355, 0.5551], ["H", "2i", 0.3808, 0.9541, 0.6692], ["H", "2i", 0.4734, 0.4733, 0.6851], ["H", "2i", 0.5018, 0.8573, 0.4885], ["H", "2i", 0.4874, 0.9245, 0.2022]], "relaxed_in": "r²SCAN+rVV10", "starting_structure": "a measured one from the Crystallography Open Database"}, "ground_state": {"method": "r²SCAN+rVV10", "program": "dft", "energy_above_hull_meV_per_atom": 60, "magnetic_order": "none"}, "notes_on_the_results": {"notes": ["Electrons, whose edge lies at the zone-boundary point k = (0, 0.5, −0.5): 5.47 mₑ along a, 70 at 15° from [111] and 82 at 19° from [01−1], with a harmonic mean of 14.3. Their density-of-states mass, with all bands and valleys, is 9.67 mₑ. At the edge's own wavevector, the next band lies 0.33 eV higher. Among the states within 0.1 eV of the edge, that vertical distance falls to about 0.16 eV.", "Holes, whose edge lies at the zone-boundary point k = (0.5, 0, −0.5): 3.69 mₑ at 9° from the normal to the ab plane, 6.47 at 9° from a and 5100 normal to the ac plane, with a harmonic mean of 7.04. Their density-of-states mass, with all bands and valleys, is 6.63 mₑ. At the edge's own wavevector, the next band lies 0.48 eV lower. Among the states within 0.1 eV of the edge, that vertical distance falls to about 0.38 eV."], "on_the_method": {"known_error": "We have no test on crystals of molecules or on bands as narrow as its electrons' and holes', whose masses depend strongly on the functional, and whose real carriers often hop as small polarons."}}, "run_times": {"this_property": ["r²SCAN+rVV10 single point with band energies, 4 runs (76 atoms, 20 k-points): from 16 s (bands at 53 k-points) to 56 s (bands at 320 k-points) on 16 vCPUs (AMD EPYC), summing to 2.6 min.", "BoltzTraP2, band interpolation and Boltzmann transport (76 atoms, 4 bands, 293 irreducible k-points): 2 s on 4 vCPUs (AMD EPYC).", "Together these used 42 vCPU-minutes."]}}